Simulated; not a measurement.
{"formula": "Sc(O2)(PO4)", "space_group": "P2_1/c", "property": "refractive index and optical absorption", "method": {"name": "r²SCAN by independent particles, moved to HSE06's gap, without excitons, local fields, phonons or spin–orbit coupling", "program": "dft", "known_error": "We have no test on magnets, and in our tests on 54 other crystals with direct gaps over 1.2 eV, it missed the refractive index measured below the gap by 3% on average."}, "notes": ["In a magnet one shift for all transitions is crude, and those within an ion's own shell, which colour many such crystals, are missing.", "The onsets share the error of HSE06's gap. We have no test on such magnets, and in our tests on 44 magnetic insulators of 3d metals HSE06 missed the measured gap by 0.7 eV on average.", "The remaining notes are on the crystal's structure and ground state.", "Where the moments lie on non-metals, the gap in r²SCAN can be far narrower than a hybrid functional's.", "r²SCAN can choose the wrong magnetic order, or give one to a crystal that really has none."], "values": {"refractive_index_at_long_wavelengths": 1.52, "electronic_permittivity": 2.31, "refractive_index_at_589_nm": 1.54, "refractive_index_at_589_nm_by_polarisation": {"along b": 1.5, "at 45° from a": 1.54, "at 16° from c": 1.57}, "birefringence_at_long_wavelengths": 0.06, "birefringence_at_589_nm": 0.062, "abbe_number": 41, "onset_of_direct_absorption_at_1_per_μm_eV": 4.57, "onset_above_band_gap_eV": 0.04, "onset_of_direct_absorption_at_10_per_μm_eV": 4.77, "direct_absorption_at_589_nm_per_μm": 0, "efficiency_of_an_ideal_solar_cell_0.5_μm_thick_by_direct_absorption_percent": 0.0}, "structure": {"cell": {"a": 5.71, "b": 9.619, "c": 11.258, "beta": 118.69}, "sites": [["Sc", "4e", 0.1961, 0.1819, 0.1765], ["P", "4e", 0.1604, 0.6773, 0.6739], ["O", "4e", 0.0111, 0.7043, 0.5209], ["O", "4e", 0.0049, 0.2348, 0.7631], ["O", "4e", 0.2008, 0.5205, 0.7005], ["O", "4e", 0.2118, 0.0298, 0.6247], ["O", "4e", 0.2742, 0.498, 0.0394], ["O", "4e", 0.4317, 0.7509, 0.7374]], "relaxed_in": "r²SCAN", "starting_structure": "a calculated one from the Alexandria database"}, "ground_state": {"method": "r²SCAN", "program": "dft", "energy_above_hull_meV_per_atom": 119, "magnetic_order": "antiferromagnetic"}, "notes_on_the_results": {"notes": ["Every transition is moved up by 1.61 eV, which makes the least direct gap 4.52 eV, as in HSE06. That is also its band gap.", "The transition across r²SCAN's least direct gap, at Γ, is weak: its Kane energy 2|p|²/m is 0.01 eV, as a mean over polarisations. Several states lie at each end, and the Kane energy is summed over those at one end. The first transition at that point whose mean Kane energy is 1 eV or more lies 3.00 eV higher.", "The polarisations' onsets lie close together: their spread, from where one reaches 1 per μm to where all do, is 0.01 eV.", "Up to 12 eV, the mean ε₂, smoothed by 0.1 eV, has peaks of 1.1 at 4.9 eV, 2.3 at 7.9 eV, 4.2 at 9.3 eV and 2.1 at 10.3 eV."]}, "run_times": {"this_property": ["HSE06 single point with band energies (32 atoms, 16 k-points, bands at 5 k-points, spin-polarised): 52 s on 32 vCPUs (AMD EPYC).", "r²SCAN single point with independent-particle optics (32 atoms, 72 k-points, 36-point k-mesh for the optics, 233 bands, k·p interpolation between the k-points, spin-polarised): 1.8 min on 16 vCPUs (AMD EPYC).", "r²SCAN single point with independent-particle optics (32 atoms, 72 k-points, 1 k-point for the optics, 74 empty bands, spin-polarised): 2.0 min on 16 vCPUs (AMD EPYC).", "Together these used 89 vCPU-minutes."]}}